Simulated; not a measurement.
{"property": "core-level binding energies and their shifts (XPS)", "surface": "bare Mo(110)", "species": "NH2 (amino radical), adsorbed whole. Its N is bonded to 2 Mo of the surface.", "structure_from": "r²SCAN+rVV10 in our DFT code relaxed it, after a search with a learned potential. It's the lowest structure found in which the adsorbate stays whole, and its reactions, which may lead lower, weren't searched for. In that functional it lies at -3.79 eV from the clean slab and the free adsorbate.", "series": ["Core levels after adsorption of NHx on bare Mo(110), changing the number of H", "Core levels after adsorption of the radicals CH3, NH2, OH and F on bare Mo(110), changing the element", "Core levels after adsorption of NH2 on the close-packed faces of bare metals, changing the metal", "Core levels after adsorption of NH2 on the metals, nitrides and oxides that meet in selective deposition, changing the surface"], "slab": "The slab was cut from the bulk crystal, with 4 atomic layers. The lowest 2 are held at the bulk's places. Here its cell has 64 Mo, N and 2 H in all, on 1.12 nm², which makes 0.89 of the added species per nm².", "definition": "A binding energy is the energy that takes one electron out of that atom's core shell, with the other electrons relaxed and the nuclei held, as in the main line of an X-ray photoelectron spectrum (XPS). It counts from the Fermi level. For a shift from a gas, the clean face's work function is added. A shift is this line less the other, so that a positive one is a higher binding energy. Its initial-state part is the change in the depth of the shell's Kohn–Sham level without a hole, and its final-state part is the rest, which is negative where the hole is better screened. Satellites, multiplets and vibrations are left out.", "method": "Plane-wave PAW DFT in VASP 6.6.1, in r²SCAN, RPBE and PBEsol, all on that one structure, with a cutoff of 450 eV, real-space projectors, Gaussian smearing of 0.15 eV, a Γ-centred 3×3 mesh, and the Coulomb kernel cut off across the vacuum. The PAW files are Mo_sv, N_GW and H. Each energy is the difference of two self-consistent total energies, with and without the hole (ΔSCF). The hole is spherical and has no spin, and the rest of the core is frozen. The runs have no spin. The electron goes to the Fermi level. Our own classical correction, for a charge and its mirror image with the calculated dipole, takes out the repulsion of the hole's periodic images. Charges are Bader's, from critic2, and count the hole's own. They're only a rough guide to a shift, since a hole makes its atom's basin swell, and the border between two atoms of one element moves easily. So a species' gain of Bader electrons overstates what the hole draws from the slab, most of all where its atom is bonded to the surface. A bond here is a distance within about 0.4 Å of the sum of two covalent radii.", "scale": "The calculation gives only differences, so each functional is made to match one measured line of each element, which no shift depends on: N 1s at 405.52 eV in NH3 gas (as given by Jana and Herbert, 2023); Mo 3d5/2 at 227.9 eV from the Fermi level in molybdenum (as given by the X-Ray Data Booklet).", "known_errors": "Our lab check was on faces of metals, clean and with atoms or small molecules. r²SCAN missed 19 measured shifts of the substrate's own top atoms by 0.07 eV on average, or 20% of their mean size (RPBE by 0.06 eV and PBEsol by 0.06 eV), and by 0.1 at most, and had the right sign in 15 of the 15 of 0.2 eV or more. It missed 34 binding energies by 0.20 eV on average, or 0.05% (RPBE by 0.26 eV and PBEsol by 0.27 eV), and by 0.7 at most. In a change of those from one species or surface to another it missed by 0.29 eV, or 23% of the changes' mean size. That met our own marks. On the molecules by which we chose the PAW files, r²SCAN's shifts differed on average from those of all-electron PySCF, whose whole core relaxes, by 0.04 eV for N (1%; 8 molecules; 0.02 eV in the final-state part alone) and 0.17 eV for Mo (3%; 4 molecules; 0.04 eV in the final-state part alone). In tests on Al, Cu or Ru, a line moved by 0.02 eV on average and 0.07 at most with the holes twice as far apart, at the same coverage (6 holes, in PBEsol); by 0.01 eV on average and 0.02 at most with a finer k-mesh (6 holes, in PBEsol); by 0.04 eV on average and 0.14 at most with a cutoff of 600 eV and exact projectors (6 holes, in r²SCAN). At the top of a tall species the holes' distance moved one by 0.11 eV. No thicker slab of a metal was tested. No shift of a surface species from a free molecule was checked against measurements, and such a one also has the error of the face's vacuum level. The lines are for this coverage, and include the field of the species in the other cells. In three PBEsol tests outside metals, a quarter of the coverage moved a line by 0.14 to 0.37 eV, or 14 to 27% of the species' change to the vacuum level. A line also depends on its structure: bonds 0.02 Å shorter moved one molecule's Hf 4f by 0.22 eV.", "substrate": {"about": "Its own lines are of a hole in a supercell of 64 atoms of the bulk crystal, at the slab's calculated lattice. The scales' crystals have lattices of their own, so even a pure metal's line can differ a little from the one that sets its scale.", "binding_energy_eV": {"Mo 3d5/2": {"r²SCAN": 227.9, "RPBE": 227.9, "PBEsol": 227.9}}, "clean_face's_work_function_eV": {"r²SCAN": 4.63, "RPBE": 4.45, "PBEsol": 4.74}, "work_function_with_the_species_in_r²SCAN_eV": 4.3}, "lines": [{"line": "N 1s", "atom": "N1", "which_is": "N in NH2, bonded to 2 H, and to 2 Mo of the surface", "atoms_like_it_with_itself": 1, "bond_lengths_ang": {"H": [1.02, 1.02], "surface Mo": [2.17, 2.17]}, "height_over_the_clean_face's_outermost_heavy_atom_ang": 1.8, "binding_energy_eV": {"r²SCAN": 397.99, "RPBE": 398.04, "PBEsol": 398.11}, "shifts": [{"from": "free NH3's N bonded to 3 H", "eV": {"r²SCAN": -2.89, "RPBE": -3.03, "PBEsol": -2.67}, "initial-state_part_in_r²SCAN_eV": 1.5, "final-state_part_in_r²SCAN_eV": -4.39}], "in_r²SCAN": {"bader_charge_without_and_with_the_hole_e": [-1.35, -1.4], "species'_gain_of_bader_electrons_with_the_hole": 0.51, "correction_for_the_hole's_images_already_included_eV": -0.01}}, {"line": "Mo 3d5/2", "atom": "Mo2", "which_is": "surface Mo bonded to 10 Mo, and to N of the species", "atoms_like_it_with_itself": 2, "bond_lengths_ang": {"Mo": "2.69 to 3.18", "species N": [2.17]}, "height_over_the_clean_face's_outermost_heavy_atom_ang": 0.1, "binding_energy_eV": {"r²SCAN": 227.83, "RPBE": 227.8, "PBEsol": 227.8}, "shifts": [{"from": "the substrate's own line", "eV": {"r²SCAN": -0.07, "RPBE": -0.1, "PBEsol": -0.1}, "initial-state_part_in_r²SCAN_eV": 0.05, "final-state_part_in_r²SCAN_eV": -0.12}], "in_r²SCAN": {"bader_charge_without_and_with_the_hole_e": [0.27, -0.18], "correction_for_the_hole's_images_already_included_eV": 0.0}}], "agreement_of_the_functionals": {"shifts_whose_sign_they_agree_on": 1, "shifts_whose_sign_they_disagree_on": 0, "other_shifts_within_0.1_eV_of_zero_in_one_or_more": 1, "their_mean_span": "0.20 eV, or 13% of the shifts' mean size"}, "clean_face's_top_atoms'_binding_energies_in_r²SCAN_eV": ["Mo bonded to 10 Mo, 0.0 Å deep: 227.71", "Mo bonded to 14 Mo, 2.1 Å deep: 228.03"], "structure": {"about": "In Å, with z along the outward normal. The atoms with lines are numbered, and the rest of the species and the slab's nearest atoms follow.", "cell_ang": [[10.891, 0.0, 0.0], [-3.63, 10.268, 0.0], [0.0, 0.0, 19.0]], "atoms": ["N1 0.00 0.00 0.00", "Mo2 -1.36 0.04 -1.68", "H -0.06 0.82 0.60", "H 0.06 -0.82 0.60", "Mo 1.36 -0.04 -1.68", "Mo -2.26 2.57 -1.79", "Mo -0.44 1.27 -3.90", "Mo -4.06 -0.01 -1.78", "Mo -2.28 -1.28 -3.92", "Mo -0.46 -2.62 -1.82", "Mo 0.46 2.62 -1.82", "Mo -3.17 1.27 -3.91", "Mo 0.44 -1.27 -3.90", "Mo -3.19 -2.56 -1.78"]}, "run_times": ["the ground state of a slab in VASP, in PBEsol and then RPBE and then r²SCAN (67 atoms): 2,415 s on 16 vCPUs (Intel Xeon).", "a core hole of a slab in VASP, in PBEsol and then RPBE and then r²SCAN, 2 runs (67 atoms): 1,980 to 2,368 s each on 16 vCPUs (AMD EPYC)."]}